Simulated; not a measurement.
{"fragment": "CH3CHCHN(CH2)CH2", "formula": "C5H9N", "face": "NiSi₂(111)", "about": "Part of a network of reactions for the thermal atomic layer deposition of NiSi2 on itself. The slab was cut from the crystal at rev-vdW-DF2's lattice (a = 5.437 Å), and is 10.9 Å thick, with its lowest 50% of atoms held and Si outermost. In rev-vdW-DF2 it had the lowest surface energy of 18 endings of 9 low-index faces that aren't polar, each in its smallest cell, at chemical potentials midway between those of the film's equilibria with its two neighbouring solids. In rev-vdW-DF2's tests of this slab with Cl, CO and an adatom, a finer k-mesh than the energies' moved an energy of adsorption by up to 0.02 eV (2.5%), a wider cell (where the site was the same) by 0.009 eV (1.1%), and more held layers by 0.01 eV (1.2%), where the percentages are of those energies' mean size.", "method": "Plane-wave PAW DFT. rev-vdW-DF2 made the structures and vibrations, from starts that learned potentials proposed, and r²SCAN+rVV10, optB88-vdW and RPBE are single points on those structures. optB88-vdW is close kin to rev-vdW-DF2, so their agreement shows little, and RPBE has no dispersion, so it binds large fragments too weakly. A star marks what is adsorbed. Each fragment is alone in its cell on a clean face, where a film that grows is crowded and rough. Energies are electronic, with no zero-point energy unless they say so. The slab is Ni36Si72, with its lowest 54 atoms held, in a cell of 1.15 nm² by 27.5 Å, with a dipole correction. Its k-mesh is 2×2 shifted for structures and 3×3 shifted for energies, which are extrapolated from a Gaussian smearing of 0.2 eV. Each energy had a search for lower electronic states. rev-vdW-DF2's also tested for a magnet, and the other methods have spin only where it found one. Free molecules and solids were relaxed in rev-vdW-DF2 too, in cells and meshes of their own, and each method has one cutoff for them and the slab. Atoms count as bonded within 1.22 times the sum of their covalent radii plus 0.1 Å, and hollows of different stacking aren't told apart. Wavenumbers are with the slab held still, so by the reduced mass the stretch of a bond to one of its atoms is too low, by up to about half where that atom is much the lighter.", "search": "The learned potential PET-MAD relaxed 112 starts, which were made by docking it at random sites. It then tried 96 changes to the lowest. Another learned potential relaxed 144 more starts. DFT relaxed 3 of the proposed structures.", "known_errors": ["Against 9 binding energies of H, O and small molecules on Ru, Rh and Ir, derived from measurements, the mean absolute error was 0.33 eV (29% of the mean size) in rev-vdW-DF2, 0.49 (43%) in r²SCAN+rVV10, 0.33 (29%) in optB88-vdW and 0.29 (25%) in RPBE. In rev-vdW-DF2, all of them were too strong. RPBE's error is mostly that of NH₃ and two alkanes, which it binds too weakly or not at all. In rev-vdW-DF2, 7 differences between them of over 0.2 eV (0.61 on average) were 25% off, and 100% had the right sign. So rev-vdW-DF2 missed our pass mark (0.2 eV and 25%, with differences under 50% off and 85% right in sign). Trends between faces are barely tested. No measured case had a halogen, a precursor or a large ligand, or was on Mo or a compound.", "A random 75 early fragments were searched again, about three times as hard and from another seed. In rev-vdW-DF2 that found a state over 0.1 eV lower (3% of a mean formation energy) in 6 of them, by at most 0.8 eV. The larger ones among them had had about 50 to 65 starts on PET-MAD, where later ones have 112."], "first_starts_that_became_something_else_on_PET-MAD": {"cyclo[CH2CH2N(CHCHCH3)]*": 1, "cyclo[CH(CHCH3)CH2N(CH2)]*": 1}, "formation_energy_eV": {"reaction": "5 CH4(g) + NH3(g) → CH3CHCHN(CH2)CH2* + 7 H2(g)", "rev-vdW-DF2": 4.04, "r²SCAN+rVV10": 4.47, "optB88-vdW": 3.96, "RPBE": 6.07, "range": "2.11 eV, 46% of their mean size (0.51 eV without RPBE)", "signs": "agree"}, "in_rev-vdW-DF2": {"bonded": "C to 1 Si (×3)", "bonds_to_the_slab_Å": {"C1–Si(s)": [2.01], "C5–Si(s)": [1.99], "C10–Si(s)": [2.06]}, "own_bonds_Å": {"C1–N4": 1.46, "N4–C5": 1.47, "N4–C8": 1.33, "C8–C10": 1.43, "C10–C12": 1.52}, "bader_charge_e": -1.17, "bader_charges_e": {"C1": -0.21, "N4": -1.11, "C5": -0.24, "C8": 0.49, "C10": -0.41, "C12": 0.03}, "work_function_eV": {"clean": 4.74, "with_it": 3.75}, "largest_move_of_a_slab_atom_Å": 0.23, "poses_and_their_eV_above_it_on_the_structures_mesh": [["C to 1 Si (×3)", 0.0], ["C to 1 Si (×3)", 0.1], ["C to 1 Si (×3)", 0.31]], "structure_Å": "C1 0.00 0.00 1.98; H2 0.23 -0.95 2.48; H3 -0.90 0.44 2.44; N4 1.10 0.93 2.18; C5 0.86 2.35 1.91; H6 1.50 2.96 2.57; H7 -0.20 2.58 2.11; C8 2.37 0.55 2.23; H9 3.09 1.38 2.34; C10 2.92 -0.76 2.00; H11 2.18 -1.58 2.00; C12 4.20 -1.10 2.74; H13 4.66 -2.01 2.32; H14 4.00 -1.29 3.81; H15 4.94 -0.29 2.66; Si(s) -0.45 -0.41 0.07; Si(s) 1.28 2.76 0.01; Si(s) 3.25 -0.53 -0.02"}, "run_times": ["a search for a fragment's poses with the learned potential PET-MAD (123 atoms): 761 s on 16 vCPUs (AMD EPYC).", "relaxations with a learned potential, and not DFT (123 atoms): 31 s on one shared H100.", "rev-vdW-DF2 relaxation of a slab, 4 runs (108 to 123 atoms): 33 to 379 s each on 16 vCPUs (AMD EPYC, Intel Xeon).", "rev-vdW-DF2 single point on a slab, with a search for lower electronic states, 3 runs (108 to 123 atoms): 26 to 729 s each on 16 vCPUs (AMD EPYC, Intel Xeon).", "r²SCAN+rVV10 single point on a slab, with a search for lower electronic states, 2 runs (108 to 123 atoms): 128 to 388 s each on 16 vCPUs (AMD EPYC, Intel Xeon).", "optB88-vdW single point on a slab, with a search for lower electronic states, 2 runs (108 to 123 atoms): 47 to 64 s each on 16 vCPUs (AMD EPYC).", "RPBE single point on a slab, with a search for lower electronic states, 2 runs (108 to 123 atoms): 45 to 131 s each on 16 vCPUs (AMD EPYC, Intel Xeon).", "rev-vdW-DF2 force constants of an adsorbate by finite differences in the DFT code, 3 runs (123 atoms): 441 to 1,555 s each on 16 vCPUs (AMD EPYC, Intel Xeon)."]}